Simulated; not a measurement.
{"formula": "Cr2AsO6", "space_group": "P4_2/mnm", "property": "orbital make-up of the electronic states", "method": {"name": "r²SCAN+U (U = 1 eV on Cr), with Löwdin's projections of the states", "program": "our DFT code", "known_error": "In our tests on eleven compounds of Cr to Ni, VASP's U, which acts on other orbitals than our DFT code's, gave the d states 1 to 9 points more of the valence edge, in one made the lowest empty state another band's, and moved the d states' centre up by up to 0.4 eV and the anion's p down by up to 0.6 in the five where those were compared, while another choice of orbitals often changes a share by 10 to 60% of itself."}, "notes": ["Our DFT code projects the states on free atoms' orbitals, made orthogonal by Löwdin's method, and our own script averages over energy, so counts and shares are approximate.", "A shell's centre is the mean energy of the middle 80% of its filled states, over all its element's atoms, and its marks are the means around their 10% and 90% points. Its count includes its share of the bonds, so a formally empty shell has one too.", "What a shell has below the lowest energy that is counted, as in the 2s bands of N, O and F, is left out, so its count can be short.", "Energies are from the Fermi level, and states are counted down to −12 eV, or −17 for As 4s. A shell may have gaps between its marks, so its centre is a mean and needn't be a level. Weight in a distant band can pull a mark far out, and the centre too.", "The U lowers the filled states of the shell that it acts on and raises the empty ones, so these figures depend on its size.", "Densities of states are of both spins, and are converged to about 5%, except beside narrow peaks and in dips. Those at the Fermi level are averaged over about 0.1 eV, so beside a steep edge they take in its tail.", "The rest of the states lies in shells that aren't named, such as most elements' outer s, or in no orbital, as between the atoms. Most metals' empty p shells aren't projected on, so their neighbours' counts and shares take in part of that weight.", "The remaining notes are on the crystal's structure and ground state.", "r²SCAN+U can choose the wrong magnetic order, or give one to a crystal that really has none."], "caution": "The crystal's structure or ground state is in some doubt; see the notes after the results.", "values": {"filled_shells": {"Cr 3d": {"electrons_per_atom": 4.0, "centre_eV": -3.06, "lower_mark_eV": -6.3, "upper_mark_eV": -0.7}, "As 4s": {"electrons_per_atom": 0.7, "centre_eV": -10.65, "lower_mark_eV": -10.9, "upper_mark_eV": -7.1}, "As 4p": {"electrons_per_atom": 1.1, "centre_eV": -6.83, "lower_mark_eV": -7.7, "upper_mark_eV": -4.1}, "O 2p": {"electrons_per_atom": 4.9, "centre_eV": -4.01, "lower_mark_eV": -7.3, "upper_mark_eV": -1.5}}, "states_at_the_fermi_level_per_eV_per_atom": 0.22, "mean_states_per_eV_per_atom_in_ranges_from_the_fermi_level": {"−1.5 to 0 eV": 0.36, "−0.3 to 0 eV": 0.3, "0 to 0.3 eV": 0.25, "0 to 1.5 eV": 0.074}, "shares_at_the_fermi_level_percent": {"Cr 3d": 49, "O 2p": 46, "As 4p": 1, "the rest": 4}, "states_at_the_fermi_level_per_eV_per_atom_of_its_element": {"Cr 3d": 0.49, "As 4s": 0.001, "As 4p": 0.01, "O 2p": 0.15}}, "structure": {"cell": {"a": 4.417, "c": 8.733}, "sites": [["Cr", "4e", 0, 0, 0.334], ["As", "2a", 0, 0, 0], ["O", "4f", 0.295, 0.295, 0], ["O", "8j", 0.3091, 0.3091, 0.3404]], "relaxed_in": "r²SCAN+U (U = 1 eV on Cr)", "starting_structure": "a calculated one from the Alexandria database"}, "ground_state": {"method": "r²SCAN+U", "program": "our DFT code", "energy_above_hull_meV_per_atom": 8, "magnetic_order": "ferromagnetic"}, "notes_on_the_results": {"notes": ["Within 1.5 eV of the Fermi level the density of states, per eV and atom and averaged over about 0.1 eV, is highest (0.55) at the lower end of that range. Within 1.5 eV of the Fermi level it is lowest (0.000) at +1.10 eV.", "The remaining notes are on the crystal's structure and ground state.", "The crystal lies 8 meV per atom above another structure of this formula, one from our own calculations in space group P2_1.", "The electrons with a U may settle in several states, and this is the lowest that a search found in this cell.", "The crystal comes out as a metal with its U, which suits insulators: a U favours moments, and an order of charges or orbitals that would open a gap can be missed."]}, "run_times": {"this_property": ["Our DFT code, r²SCAN+U single point with density of states (18 atoms, 256 k-points, 1,800-point k-mesh for the density of states, spin-polarised): 52 s on 16 vCPUs (AMD EPYC)."]}}